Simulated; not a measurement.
{"formula": "TiGeTe4", "space_group": "Cmc2_1", "property": "spin–orbit splittings at the band edges", "method": {"name": "r²SCAN with spin–orbit coupling", "program": "dft", "known_error": "In our tests on 11 semiconductors with no atom heavier than tellurium, r²SCAN's split-off energies were typically 5% under the measured ones (in Carrier and Wei, arXiv:cond-mat/0403409), while its gaps are usually too narrow, and its spin splittings have had only one test against measurement (Sakano et al., arXiv:1205.3005)."}, "notes": ["The bands, and so the gap, were made self-consistent with spin–orbit coupling, with no atom moved.", "Coordinates of k are in the reciprocal axes of the conventional cell."], "caution": "Some of these results are doubtful; see the notes after them.", "values": {"r²SCAN_gap_without_the_coupling_eV": 0.33, "r²SCAN_gap_with_the_coupling_eV": 0.25, "valence_top_at": "near k = (0.01, 1, 0)", "conduction_bottom_at": "near k = (0, 0.04, 0.46)", "valence_spin_splitting_meV": 31, "valence_spin_splitting_coefficient_α_eV_Å": 0.73, "conduction_spin_splitting_meV": 5}, "structure": {"cell": {"a": 3.906, "b": 16.006, "c": 10.859}, "sites": [["Ti", "4a", 0, 0.1544, 0], ["Ge", "4a", 0, 0.2696, 0.1838], ["Te", "4a", 0, 0.1206, 0.7272], ["Te", "4a", 0, 0.2254, 0.4241], ["Te", "4a", 0, 0.3952, 0.6853], ["Te", "4a", 0, 0.4754, 0.4659]], "relaxed_in": "r²SCAN+rVV10", "starting_structure": "a calculated one, made by putting other elements into a structure from the Materials Project or the Crystallography Open Database and relaxing it with the learned potential PET-OMat"}, "ground_state": {"method": "r²SCAN+rVV10", "program": "dft", "energy_above_hull_meV_per_atom": 8, "magnetic_order": "none"}, "notes_on_the_results": {"notes": ["r²SCAN's gap with the coupling, 0.25 eV, is well under HSE06's with spin–orbit coupling, 0.62, which can make the spin splittings many times too large.", "Without the coupling, the valence edge at the zone-boundary point k = (0, 1, 0) has three levels within 312 meV. With it, the second pair of levels there lies 133 meV lower than the first, and the third 452 meV lower. The closest fit to one threefold level has a split-off energy of 316 meV. That doesn't count as a value, since levels so far apart may be unrelated, and fit by chance.", "Without the coupling, the conduction edge isn't a threefold level that lies clear of the other bands, so it gets no split-off energy.", "Spins at the valence edge: the band's two branches lie 31 meV apart. The edge lies 0.022 Å⁻¹ from the zone-boundary point k = (0, 1, 0), where time reversal makes them meet, and 9.3 meV higher than the band there. Near that point they part by 2αk, with a linear coefficient α of 0.73 eV Å along [1 0 0] and next to nothing across it. The spins keep mostly to one axis, along [0 1 0]. Their component along it makes up 100% of their squared length, with each direction of k weighted by its splitting squared. Rashba's pattern makes up 46% of the spins' squared length, with the same weights.", "Spins at the conduction edge: the band's two branches lie 5.2 meV apart. The edge lies 0.029 Å⁻¹ from the zone-boundary point k = (0, 0, 0.5), where time reversal makes them meet, and 2.6 meV lower than the band there. At that point the level is fourfold, or nearly, so no one linear coefficient describes it. In the directions that were tried, a step of 0.004 Å⁻¹ parts the two levels nearest the gap as an α of up to 0.07 eV Å would, which doesn't count.", "The remaining notes are on the crystal's structure and ground state.", "In r²SCAN+rVV10, a gap as narrow as this crystal's is often half the real one, or less."]}, "run_times": {"this_property": ["r²SCAN single point, 2 runs (12 atoms): 20 s (48 k-points) and 29 s (120 k-points) on 4 vCPUs (AMD EPYC).", "r²SCAN single point with band energies (12 atoms, 80 k-points, bands at 100 k-points): 29 s on 16 vCPUs (AMD EPYC).", "r²SCAN single point with band energies, 2 runs (12 atoms, 80 k-points): 36 s (bands at 7 k-points) and 41 s (bands at 18 k-points) on 4 vCPUs (AMD EPYC).", "r²SCAN+SOC single point with band energies (12 atoms, 81 k-points, with a search for the band edges over many further k-points): 97 s on 16 vCPUs (AMD EPYC).", "Together these used 42 vCPU-minutes."]}}